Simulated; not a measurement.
{"series": "Ions by the loss of X from Ni(NH2)X, in the gas", "what_changes": "the ligand X", "about": "These values are gathered from the members' own records, and the series may have further members that aren't given here. A pair of members is compared in the methods that have both. The methods disagree on it if two put it in opposite orders, each by more than any stated margin, and it's otherwise too close to tell if one is within that margin. Signs are counted likewise. A percentage is null where the mean size is within the margin. Agreement between methods doesn't show that they're right.", "quantities": [{"quantity": "the threshold at 0 K of dissociative attachment, with the electron on what is lost, in eV", "methods_and_checks": ["A threshold is the least energy that an electron has to bring for the parts at rest, with no barrier or resonance calculated, and a negative one means that the step gives out energy. Single points in PySCF, in a triple-zeta basis with diffuse functions (quadruple zeta for CCSD(T)), on ωB97X-D3(BJ) structures, with a shared spin–orbit shift and, unless the value is vertical, zero-point energy. A member may never have been made. Each ion has the lowest form that any start reached. Other isomers weren't searched for, and may lie lower. Thresholds of attachment aren't checked against measurements."], "members": [{"member": "e⁻ + NiCl(NH2) → Ni(NH2) + Cl⁻ (X = Cl)", "note": "In the reference determinant of CCSD(T), Ni(NH2) is a mixture of spins (⟨S²⟩ is 1.24, against 0.75 for a pure doublet), which makes CCSD(T) and B2GP-PLYP-D3(BJ) less sure. In B2GP-PLYP-D3(BJ), Ni(NH2) slid away from the electronic state that it started in.", "ωB97M-V": 0.61, "PBE0-D3(BJ)": 0.76, "r²SCAN-D4": 0.86, "B2GP-PLYP-D3(BJ)": 1.15, "CCSD(T)": 0.68}, {"member": "e⁻ + NiBr(NH2) → Ni(NH2) + Br⁻ (X = Br)", "note": "In the reference determinant of CCSD(T), Ni(NH2) is a mixture of spins (⟨S²⟩ is 1.24, against 0.75 for a pure doublet), which makes CCSD(T) and B2GP-PLYP-D3(BJ) less sure. In B2GP-PLYP-D3(BJ), Ni(NH2) slid away from the electronic state that it started in.", "ωB97M-V": 0.32, "PBE0-D3(BJ)": 0.47, "r²SCAN-D4": 0.57, "B2GP-PLYP-D3(BJ)": 0.86, "CCSD(T)": 0.36}, {"member": "e⁻ + NiI(NH2) → Ni(NH2) + I⁻ (X = I)", "note": "In the reference determinant of CCSD(T), Ni(NH2) is a mixture of spins (⟨S²⟩ is 1.24, against 0.75 for a pure doublet), which makes CCSD(T) and B2GP-PLYP-D3(BJ) less sure. In B2GP-PLYP-D3(BJ), Ni(NH2) slid away from the electronic state that it started in.", "ωB97M-V": -0.02, "PBE0-D3(BJ)": 0.14, "r²SCAN-D4": 0.23, "B2GP-PLYP-D3(BJ)": 0.55, "CCSD(T)": 0.0}, {"member": "e⁻ + Ni(NH2)2 → Ni(NH2) + NH2⁻ (X = NH2, amido)", "note": "In the reference determinant of CCSD(T), Ni(NH2) is a mixture of spins (⟨S²⟩ is 1.24, against 0.75 for a pure doublet), which makes CCSD(T) and B2GP-PLYP-D3(BJ) less sure. In B2GP-PLYP-D3(BJ), Ni(NH2) slid away from the electronic state that it started in.", "ωB97M-V": 2.62, "PBE0-D3(BJ)": 2.79, "r²SCAN-D4": 2.89, "B2GP-PLYP-D3(BJ)": 3.15, "CCSD(T)": 2.65}], "agreement": {"margin": 0.05, "all methods": {"on_each_member's_sign": {"agree": 3, "disagree": 0, "too_close_to_tell": 1}, "on_each_pair's_order": {"agree": 6, "disagree": 0}}, "PBE0-D3(BJ) against ωB97M-V": {"on_each_member's_sign": {"agree": 3, "disagree": 0, "too_close_to_tell": 1}, "on_each_pair's_order": {"agree": 6, "disagree": 0}, "mean_difference": 0.157, "mean_absolute_difference_as_percent_of_the_mean_size": 17.6, "mean_absolute_difference_in_changes_between_members_as_percent_of_their_mean_size": 0.9}, "r²SCAN-D4 against ωB97M-V": {"on_each_member's_sign": {"agree": 3, "disagree": 0, "too_close_to_tell": 1}, "on_each_pair's_order": {"agree": 6, "disagree": 0}, "mean_difference": 0.255, "mean_absolute_difference_as_percent_of_the_mean_size": 28.6, "mean_absolute_difference_in_changes_between_members_as_percent_of_their_mean_size": 0.7}, "B2GP-PLYP-D3(BJ) against ωB97M-V": {"on_each_member's_sign": {"agree": 3, "disagree": 0, "too_close_to_tell": 1}, "on_each_pair's_order": {"agree": 6, "disagree": 0}, "mean_difference": 0.545, "mean_absolute_difference_as_percent_of_the_mean_size": 61.1, "mean_absolute_difference_in_changes_between_members_as_percent_of_their_mean_size": 1.5}, "CCSD(T) against ωB97M-V": {"on_each_member's_sign": {"agree": 3, "disagree": 0, "too_close_to_tell": 1}, "on_each_pair's_order": {"agree": 6, "disagree": 0}, "mean_difference": 0.04, "mean_absolute_difference_as_percent_of_the_mean_size": 4.5, "mean_absolute_difference_in_changes_between_members_as_percent_of_their_mean_size": 1.9}}}, {"quantity": "the threshold at 0 K of dissociative ionisation, in eV", "methods_and_checks": ["A threshold is the least energy that an electron has to bring for the parts at rest, with no barrier or resonance calculated, and a negative one means that the step gives out energy. Single points in PySCF, in a triple-zeta basis with diffuse functions (quadruple zeta for CCSD(T)), on ωB97X-D3(BJ) structures, with a shared spin–orbit shift and, unless the value is vertical, zero-point energy. A member may never have been made. Each ion has the lowest form that any start reached. Other isomers weren't searched for, and may lie lower. The check that follows covers only the members that are marked as within it. On 16 measured thresholds of dissociative ionisation (of halomethanes, three hydrides and three carbonyls), ωB97M-V is off by a mean of 0.25 eV (2.1%), which passes the limit of 3% that was set beforehand, as do its trends."], "members": [{"member": "e⁻ + NiCl(NH2) → Ni(NH2)⁺ + Cl + 2 e⁻ (X = Cl)", "ωB97M-V": 11.78, "PBE0-D3(BJ)": 11.78, "r²SCAN-D4": 12.02, "B2GP-PLYP-D3(BJ)": 11.3, "CCSD(T)": 11.83}, {"member": "e⁻ + NiBr(NH2) → Ni(NH2)⁺ + Br + 2 e⁻ (X = Br)", "ωB97M-V": 11.13, "PBE0-D3(BJ)": 11.23, "r²SCAN-D4": 11.48, "B2GP-PLYP-D3(BJ)": 10.75, "CCSD(T)": 11.25}, {"member": "e⁻ + NiI(NH2) → Ni(NH2)⁺ + I + 2 e⁻ (X = I)", "ωB97M-V": 10.48, "PBE0-D3(BJ)": 10.61, "r²SCAN-D4": 10.82, "B2GP-PLYP-D3(BJ)": 10.11, "CCSD(T)": 10.57}, {"member": "e⁻ + Ni(NH2)2 → Ni(NH2)⁺ + NH2 + 2 e⁻ (X = NH2, amido)", "ωB97M-V": 10.87, "PBE0-D3(BJ)": 10.83, "r²SCAN-D4": 11.0, "B2GP-PLYP-D3(BJ)": 10.45, "CCSD(T)": 11.0}], "agreement": {"margin": 0.05, "all methods": {"on_each_member's_sign": {"agree": 4, "disagree": 0}, "on_each_pair's_order": {"agree": 6, "disagree": 0}}, "PBE0-D3(BJ) against ωB97M-V": {"on_each_member's_sign": {"agree": 4, "disagree": 0}, "on_each_pair's_order": {"agree": 6, "disagree": 0}, "mean_difference": 0.0475, "mean_absolute_difference_as_percent_of_the_mean_size": 0.6, "mean_absolute_difference_in_changes_between_members_as_percent_of_their_mean_size": 14.7}, "r²SCAN-D4 against ωB97M-V": {"on_each_member's_sign": {"agree": 4, "disagree": 0}, "on_each_pair's_order": {"agree": 6, "disagree": 0}, "mean_difference": 0.265, "mean_absolute_difference_as_percent_of_the_mean_size": 2.4, "mean_absolute_difference_in_changes_between_members_as_percent_of_their_mean_size": 18.3}, "B2GP-PLYP-D3(BJ) against ωB97M-V": {"on_each_member's_sign": {"agree": 4, "disagree": 0}, "on_each_pair's_order": {"agree": 6, "disagree": 0}, "mean_difference": -0.413, "mean_absolute_difference_as_percent_of_the_mean_size": 3.7, "mean_absolute_difference_in_changes_between_members_as_percent_of_their_mean_size": 8.9}, "CCSD(T) against ωB97M-V": {"on_each_member's_sign": {"agree": 4, "disagree": 0}, "on_each_pair's_order": {"agree": 6, "disagree": 0}, "mean_difference": 0.0975, "mean_absolute_difference_as_percent_of_the_mean_size": 0.9, "mean_absolute_difference_in_changes_between_members_as_percent_of_their_mean_size": 6.5}}}, {"quantity": "the threshold at 0 K of dissociative attachment, with the electron on what remains, in eV", "methods_and_checks": ["A threshold is the least energy that an electron has to bring for the parts at rest, with no barrier or resonance calculated, and a negative one means that the step gives out energy. Single points in PySCF, in a triple-zeta basis with diffuse functions (quadruple zeta for CCSD(T)), on ωB97X-D3(BJ) structures, with a shared spin–orbit shift and, unless the value is vertical, zero-point energy. A member may never have been made. Each ion has the lowest form that any start reached. Other isomers weren't searched for, and may lie lower. Thresholds of attachment aren't checked against measurements."], "members": [{"member": "e⁻ + NiCl(NH2) → Ni(NH2)⁻ + Cl (X = Cl)", "note": "The methods disagree on the spin of Ni(NH2)⁻: the singlet is lower in B2GP-PLYP-D3(BJ), by up to 0.45 eV. The relaxed Ni(NH2)⁻ is taken as the triplet in every method. In CCSD(T), Ni(NH2)⁻ slid away from the electronic state that it started in.", "ωB97M-V": 3.51, "PBE0-D3(BJ)": 3.49, "r²SCAN-D4": 3.6, "B2GP-PLYP-D3(BJ)": 3.61, "CCSD(T)": 3.51}, {"member": "e⁻ + NiBr(NH2) → Ni(NH2)⁻ + Br (X = Br)", "note": "The methods disagree on the spin of Ni(NH2)⁻: the singlet is lower in B2GP-PLYP-D3(BJ), by up to 0.45 eV. The relaxed Ni(NH2)⁻ is taken as the triplet in every method. In CCSD(T), Ni(NH2)⁻ slid away from the electronic state that it started in.", "ωB97M-V": 2.87, "PBE0-D3(BJ)": 2.95, "r²SCAN-D4": 3.06, "B2GP-PLYP-D3(BJ)": 3.05, "CCSD(T)": 2.93}, {"member": "e⁻ + NiI(NH2) → Ni(NH2)⁻ + I (X = I)", "note": "The methods disagree on the spin of Ni(NH2)⁻: the singlet is lower in B2GP-PLYP-D3(BJ), by up to 0.45 eV. The relaxed Ni(NH2)⁻ is taken as the triplet in every method. In CCSD(T), Ni(NH2)⁻ slid away from the electronic state that it started in.", "ωB97M-V": 2.21, "PBE0-D3(BJ)": 2.32, "r²SCAN-D4": 2.4, "B2GP-PLYP-D3(BJ)": 2.41, "CCSD(T)": 2.25}, {"member": "e⁻ + Ni(NH2)2 → Ni(NH2)⁻ + NH2 (X = NH2, amido)", "note": "The methods disagree on the spin of Ni(NH2)⁻: the singlet is lower in B2GP-PLYP-D3(BJ), by up to 0.45 eV. The relaxed Ni(NH2)⁻ is taken as the triplet in every method. In CCSD(T), Ni(NH2)⁻ slid away from the electronic state that it started in.", "ωB97M-V": 2.6, "PBE0-D3(BJ)": 2.55, "r²SCAN-D4": 2.59, "B2GP-PLYP-D3(BJ)": 2.75, "CCSD(T)": 2.68}], "agreement": {"margin": 0.05, "all methods": {"on_each_member's_sign": {"agree": 4, "disagree": 0}, "on_each_pair's_order": {"agree": 6, "disagree": 0}}, "PBE0-D3(BJ) against ωB97M-V": {"on_each_member's_sign": {"agree": 4, "disagree": 0}, "on_each_pair's_order": {"agree": 6, "disagree": 0}, "mean_difference": 0.03, "mean_absolute_difference_as_percent_of_the_mean_size": 2.3, "mean_absolute_difference_in_changes_between_members_as_percent_of_their_mean_size": 13.9}, "r²SCAN-D4 against ωB97M-V": {"on_each_member's_sign": {"agree": 4, "disagree": 0}, "on_each_pair's_order": {"agree": 6, "disagree": 0}, "mean_difference": 0.115, "mean_absolute_difference_as_percent_of_the_mean_size": 4.3, "mean_absolute_difference_in_changes_between_members_as_percent_of_their_mean_size": 16.8}, "B2GP-PLYP-D3(BJ) against ωB97M-V": {"on_each_member's_sign": {"agree": 4, "disagree": 0}, "on_each_pair's_order": {"agree": 6, "disagree": 0}, "mean_difference": 0.157, "mean_absolute_difference_as_percent_of_the_mean_size": 5.6, "mean_absolute_difference_in_changes_between_members_as_percent_of_their_mean_size": 7.9}, "CCSD(T) against ωB97M-V": {"on_each_member's_sign": {"agree": 4, "disagree": 0}, "on_each_pair's_order": {"agree": 6, "disagree": 0}, "mean_difference": 0.045, "mean_absolute_difference_as_percent_of_the_mean_size": 1.6, "mean_absolute_difference_in_changes_between_members_as_percent_of_their_mean_size": 6.2}}}]}